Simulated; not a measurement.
{"formula": "VSbSe3", "space_group": "Pnma", "property": "refractive index and optical absorption", "method": {"name": "r²SCAN+rVV10 by independent particles, moved to HSE06's gap, without excitons, local fields, phonons or spin–orbit coupling", "program": "dft", "known_error": "We have no test on magnets, and in our tests on 54 other crystals with direct gaps over 1.2 eV, it missed the refractive index measured below the gap by 3% on average."}, "notes": ["In a magnet one shift for all transitions is crude, and those within an ion's own shell, which colour many such crystals, are missing. Local fields would lower the index and the absorption most for light polarised perpendicular to its chains. If p, d or f levels of Sb form a band edge, spin–orbit coupling mixes them, which can brighten a weak or forbidden transition, though not one that parity forbids, and can shrink the spread between polarisations.", "HSE06 can open a false gap in a magnetic chalcogenide, pnictide or intermetallic compound of V, Cr, Fe, Co or Ni that is really a metal, or make a real gap far too wide: in one of our tests three times the measured one.", "The onsets share the error of HSE06's gap. In our tests on 44 magnetic insulators of 3d metals, HSE06 missed the measured gap, mostly an edge of absorption, by 0.7 eV on average, and was usually too wide.", "The remaining notes are on the crystal's structure and ground state.", "Without a U, the gap in r²SCAN+rVV10 of a compound with moments on an open d shell can be several times too narrow.", "r²SCAN+rVV10 can choose the wrong magnetic order, or give one to a crystal that really has none."], "caution": "Some of these results are doubtful; see the notes after them.", "values": {"refractive_index_at_long_wavelengths": 3.63, "electronic_permittivity": 13.2, "refractive_index_at_589_nm": 3.95, "refractive_index_at_589_nm_by_polarisation": {"along a": 3.77, "along b": 4.14, "along c": 3.94}, "birefringence_at_long_wavelengths": 0.23, "birefringence_at_589_nm": 0.367, "abbe_number": null, "onset_of_direct_absorption_at_1_per_μm_eV": 1.01, "onset_above_band_gap_eV": 0.21, "onset_of_direct_absorption_at_10_per_μm_eV": 1.45, "direct_absorption_at_589_nm_per_μm": 16, "efficiency_of_an_ideal_solar_cell_0.5_μm_thick_by_direct_absorption_percent": 22.6}, "structure": {"cell": {"a": 8.82, "b": 3.808, "c": 14.152}, "sites": [["V", "4c", 0.1309, 0.25, 0.0388], ["Sb", "4c", 0.0265, 0.25, 0.6478], ["Se", "4c", 0.0163, 0.25, 0.8838], ["Se", "4c", 0.1773, 0.25, 0.4875], ["Se", "4c", 0.281, 0.25, 0.201]], "relaxed_in": "r²SCAN+rVV10", "starting_structure": "a calculated one from the Alexandria database"}, "ground_state": {"method": "r²SCAN+rVV10", "program": "dft", "energy_above_hull_meV_per_atom": 0, "magnetic_order": "ferromagnetic"}, "notes_on_the_results": {"notes": ["Every transition is moved up by 0.21 eV, which makes the least direct gap 0.79 eV, as in HSE06. That is also its band gap.", "The transition across r²SCAN+rVV10's least direct gap, at Γ, is weak: its Kane energy 2|p|²/m is 0.02 eV, as a mean over polarisations (0.06 along a, 0.00 along b and 0.00 along c). The first transition at that point whose mean Kane energy is 1 eV or more lies 1.29 eV higher.", "Some polarisation reaches 1 per μm at 0.99 eV, and at 1.08 eV all of them do, a spread of 0.08 eV. By axis, it is first reached at 1.08 eV along a, 0.99 eV along b and 1.02 eV along c.", "Up to 8 eV, the mean ε₂, smoothed by 0.1 eV, has peaks of 6.8 at 1.8 eV and 17 at 3.5 eV.", "Light of 589 nm lies above the direct gap, so the index there is the real part of a complex one, which we haven't tested and which can change fast with the wavelength. The mean index rises by 0.6985 from 656 to 486 nm, for an Abbe number of 4.2, which doesn't count, since the crystal absorbs at or near those wavelengths.", "Sunlight (AM1.5G) offers 54.9 mA/cm² above the band gap of 0.79 eV, of which a film 500 nm thick on a mirror, with no reflection at its front, absorbs 48.4. With only the radiative loss of a perfect absorber with that gap, a film's efficiency would be 22.6%."]}, "run_times": {"this_property": ["HSE06 single point with band energies, 2 runs (20 atoms, 24 k-points, bands at 5 k-points, spin-polarised): 71 to 85 s each on 32 vCPUs (AMD EPYC).", "PBEsol+U single point, 2 runs (20 atoms, 6 k-points, spin-polarised): 9 to 15 s each on 4 vCPUs (AMD EPYC).", "PBEsol+U search for the lowest filling of the orbitals (20 atoms, 6 k-points, spin-polarised, light settings): 4.0 min on 4 vCPUs (AMD EPYC).", "r²SCAN+rVV10 single point with independent-particle optics (20 atoms, 96 k-points, 48-point k-mesh for the optics, 264 bands, k·p interpolation between the k-points, spin-polarised): 85 s on 16 vCPUs (AMD EPYC).", "r²SCAN+rVV10 single point with independent-particle optics (20 atoms, 96 k-points, 1 k-point for the optics, 50 empty bands, spin-polarised): 97 s on 16 vCPUs (AMD EPYC).", "Together these used 2.5 vCPU-hours."]}}